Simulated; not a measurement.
{"formula": "C5H9N3", "space_group": "P2_1/c", "property": "Bader charges", "method": {"name": "r²SCAN+rVV10, with Bader's analysis of the density", "program": "our DFT code", "known_error": "In our tests on over 100 crystals, our DFT code's and VASP's mean charges of an element differed by 0.01 e in the median, and by about 0.3 e at most, in perchlorates, where our DFT code's match a calculation with all the electrons."}, "notes": ["Sites are numbered by element in the order of the structure's list, and are given only where an element's atoms differ by 0.05 e or more.", "A Bader charge is not an oxidation state: in a salt it's usually smaller, and in an alloy it also counts how the atoms share the space.", "Our own script averages the atoms' charges, and gives any maximum of the density on a bond between two like atoms of a non-metal or metalloid to those atoms.", "The remaining notes are on the crystal's structure and ground state.", "In a crystal of molecules, the gap in r²SCAN+rVV10 was typically 35 to 45% narrower than by G₀W₀ in our tests."], "values": {"mean_charges_e": {"C": 0.61, "H": 0.08, "N": -1.26}, "charges_of_unlike_sites_e": {"C1": 0.33, "C2": 0.35, "C3": 1.66, "C4": 0.35, "C5": 0.36, "H1": -0.01, "H2": 0.03, "H3": 0.01, "H4": 0.04, "H5": 0.04, "H6": 0.02, "H7": 0.03, "H8": 0.52, "H9": 0.05, "N1": -1.27, "N2": -1.18, "N3": -1.33}, "mean_basin_volumes_Å3": {"C": 7.1, "H": 5.5, "N": 13.2}}, "structure": {"cell": {"a": 6.93, "b": 10.119, "c": 7.235, "beta": 100.66}, "sites": [["C", "4e", 0.0424, 0.0938, 0.284], ["C", "4e", 0.059, 0.2464, 0.2888], ["C", "4e", 0.3541, 0.1469, 0.3638], ["C", "4e", 0.3863, 0.127, 0.8712], ["C", "4e", 0.4097, 0.6921, 0.5691], ["H", "4e", -0.0015, 0.0585, 0.1384], ["H", "4e", 0.0339, 0.7042, 0.8294], ["H", "4e", 0.0248, 0.2126, 0.9195], ["H", "4e", 0.0668, 0.5574, 0.1369], ["H", "4e", 0.3136, 0.6665, 0.6677], ["H", "4e", 0.33, 0.0896, 0.9938], ["H", "4e", 0.3394, 0.6605, 0.4283], ["H", "4e", 0.366, 0.5967, -0.0089], ["H", "4e", 0.3892, 0.0466, 0.7713], ["N", "4e", 0.2407, 0.4549, 0.8658], ["N", "4e", 0.267, 0.2375, 0.786], ["N", "4e", 0.4534, 0.6662, 0.0722]], "relaxed_in": "r²SCAN+rVV10", "starting_structure": "a measured one from the Crystallography Open Database"}, "ground_state": {"method": "r²SCAN+rVV10", "program": "our DFT code", "energy_above_hull_meV_per_atom": 167, "magnetic_order": "none"}, "notes_on_the_results": {"notes": ["The remaining notes are on the crystal's structure and ground state.", "Its volume ends 8% smaller than in the measured structure from which it began. The calculation leaves out thermal and zero-point expansion.", "Another structure of this formula, in space group P2_12_12_1, made of separate C₅H₉N₃ molecules whose atoms are bonded differently, lies 31 meV per atom below the crystal."]}, "run_times": {"this_property": ["Our DFT code, r²SCAN+rVV10 single point with Bader charges (68 atoms, 90 k-points): 25 s on 16 vCPUs (AMD EPYC)."]}}